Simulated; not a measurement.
{"formula": "UIrS4", "space_group": "P2/m", "property": "effective masses", "method": {"name": "r²SCAN+rVV10 without spin–orbit coupling or phonons, as the bare bands' conductivity masses, averaged over each edge's carriers at 300 K", "program": "The DFT code and BoltzTraP2 26.3.1"}, "notes": ["The layers lie in the ab plane.", "A carrier's mass is the harmonic mean over directions.", "The distance to the next band is the least at one k-point, among the states within 0.1 eV of the edge.", "The moments are held in their order, which a real crystal may have lost at 300 K. Another order, even of nearly the same energy, can halve or double a heavy mass.", "Values are capped at 50 mₑ. A heavier mass is only rough, and the interpolation's noise can make it far too light.", "In reality an actinide's 5f bands are much changed by spin–orbit coupling and by correlation, which are left out, so the figures for any edge that is made of them are only a rough guide.", "The remaining notes are on the crystal's structure and ground state.", "A partly filled 5f shell has several states in r²SCAN, and a calculation can end in one that is up to 0.1 eV per atom above the lowest, with another gap and another ranking of the magnetic orders.", "The ground state's moments on uranium are the spins alone, without the orbital moments that spin–orbit coupling brings. The real moments on uranium, and their order, may be quite different, or they may vanish.", "r²SCAN puts the filled 5f levels of uranium too high and the empty ones too low, so the real gap may be much wider than r²SCAN's.", "With spin–orbit coupling a gap in r²SCAN+rVV10 is usually too narrow, so it needn't be nearer the real one than the gap without.", "r²SCAN+rVV10 can choose the wrong magnetic order, or give one to a crystal that really has none."], "caution": "Some of these results are doubtful; see the notes after them.", "structure": {"cell": {"a": 5.791, "b": 3.757, "c": 5.919, "beta": 87.2}, "sites": [["U", "1a", 0, 0, 0], ["Ir", "1e", 0.5, 0.5, 0], ["S", "2m", 0.3636, 0, 0.233], ["S", "2n", 0.1907, 0.5, 0.7407]], "relaxed_in": "r²SCAN+rVV10", "starting_structure": "a calculated one from the Alexandria database"}, "values": {"electron_mass_mₑ": 11, "electron_masses_by_direction_mₑ": {"along b": 3.9, "at 10° from [101]": "over 50", "at 9° from [10−1]": "over 50"}, "electron_mass_within_layers_mₑ": 7.5, "electron_density_of_states_mass_mₑ": 14, "effective_density_of_conduction_states_at_300_K_per_cm3": 1.3e+21, "distance_to_the_next_conduction_band_of_its_spin_eV": 0.06, "hole_mass_mₑ": 24, "hole_masses_by_direction_mₑ": {"along b": 8.4, "at 3° from c": "over 50", "at 3° from the normal to the bc plane": "over 50"}, "hole_mass_within_layers_mₑ": 17, "hole_density_of_states_mass_mₑ": 14, "effective_density_of_valence_states_at_300_K_per_cm3": 1.3e+21, "distance_to_the_next_valence_band_of_its_spin_eV": 0.19}, "ground_state": {"method": "r²SCAN+rVV10", "program": "dft", "energy_above_hull_meV_per_atom": 72, "magnetic_order": "antiferromagnetic"}, "notes_on_the_results": {"notes": ["Electrons: 3.85 mₑ along b, 120 at 10° from [101] and 160 at 9° from [10−1], with a harmonic mean of 10.9. Within the layers the mass runs from 3.85 mₑ along b to 130 along a, with a harmonic mean of 7.48, or 7.14 with the heavier counted as 50. Their density-of-states mass, with all bands and valleys, is 14.1 mₑ. At the edge's own wavevector, the next band of its spin lies 0.23 eV higher. Among the states within 0.1 eV of the edge, that vertical distance falls to about 0.06 eV.", "Holes: 8.45 mₑ along b, 160 at 3° from c and 1500 at 3° from the normal to the bc plane, with a harmonic mean of 24.0. Within the layers the mass runs from 8.45 mₑ along b to 1400 along a, with a harmonic mean of 16.8, or 14.5 with the heavier counted as 50. Their density-of-states mass, with all bands and valleys, is 14.1 mₑ. At the edge's own wavevector, the next band of its spin lies 0.19 eV lower. Among the states within 0.1 eV of the edge, that vertical distance is no smaller.", "The gap of these bands, 0.74 eV, is well under HSE06's, 1.90, so their edges may be other states than the real ones, or have other shapes.", "The magnetic cell is twice as large as the crystal's primitive cell. That folds the bands, so the next band can be the same one, brought from another wavevector.", "The remaining notes are on the crystal's structure and ground state.", "The crystal's relaxation moved far from the starting structure."], "on_the_method": {"known_error": "We have no test on magnets or on bands as narrow as its electrons' and holes', whose masses depend strongly on the functional, and whose real carriers often hop as small polarons."}}, "run_times": {"this_property": ["r²SCAN+rVV10 single point with band energies, 5 runs (12 atoms, 160 k-points, spin-polarised): from 20 s to 2.3 min (both of those: bands at 65 k-points) on 16 vCPUs, summing to 5.0 min.", "r²SCAN+rVV10 single point with band energies, 4 runs (12 atoms, 160 k-points, spin-polarised): from 81 s (bands at 320 k-points) to 91 s (bands at 281 k-points) on 32 vCPUs (Intel Xeon), summing to 5.7 min.", "BoltzTraP2, band interpolation and Boltzmann transport (12 atoms, 12 bands, 583 irreducible k-points): 7 s on 4 vCPUs (Intel Xeon).", "Together these used 4.4 vCPU-hours."]}}